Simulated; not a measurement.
{"formula": "CaMgIn6", "space_group": "P-6m2", "property": "relaxed structure and formation energy", "method": {"name": "r²SCAN", "program": "dft", "known_error": "On alloys and other crystals with few anions or none in our tests, it missed measured formation enthalpies by 0.05 eV per atom and volumes by 1.5% on average. Its competing phases and elements may have used any of our builds. Put on one zero, their energies agreed within 0.13 meV per atom in nine of ten, but about one magnetic run in fifty ended in another state."}, "notes": ["A learned potential took the relaxation's first steps, and DFT finished it. No distortion of lower symmetry was looked for, except any that an order of spins or orbitals brings, so the crystal may be unstable against one.", "The hull is built from a list of measured and predicted phases of these elements, in the same method. Most of those were relaxed by a learned potential and then loosely by DFT, which in a few left the potential's cell as it was.", "The states at the Fermi level are averaged over about 0.1 eV.", "A label such as In1 counts that element's sites, in the structure's order.", "The formation energy is relative to fcc Ca, hcp Mg and tetragonal In."], "structure": {"cell": {"a": 6.561, "c": 5.413}, "sites": [["Ca", "1a", 0, 0, 0], ["Mg", "1d", "1/3", "2/3", 0.5], ["In", "3j", 0.499, 0.501, 0], ["In", "3k", 0.8278, 0.1722, 0.5]], "relaxed_in": "r²SCAN", "before_relaxation": {"source": "a calculated one from the Alexandria database", "space_group": "P-6m2", "cell": {"a": 6.554, "c": 5.595}, "sites": [["Ca", "1a", 0, 0, 0], ["Mg", "1d", "1/3", "2/3", 0.5], ["In", "3j", 0.5001, 0.4999, 0], ["In", "3k", 0.8294, 0.1706, 0.5]]}}, "values": {"formation_energy_eV_per_atom": -0.203, "energy_above_hull_meV_per_atom": 62, "cohesive_energy_eV_per_atom": 2.48, "band_gap_eV": 0.0, "states_at_fermi_level_per_eV_per_atom": 0.45, "unenhanced_sommerfeld_coefficient_mJ_per_K2_per_mol_of_atoms": 1.07, "density_g_per_cm3": 6.2, "volume_Å3_per_atom": 25.22, "magnetic_order": "none", "dimensions_of_bonding": 3, "is_polar": false, "nearest_neighbours_Å": {"In–In": 3.17, "Ca–In": 3.28, "Mg–In": 3.28}, "neighbours": {"Ca": "12 In (6 at 3.28 and 6 at 3.34 Å) [anticuboctahedron]", "Mg": "12 In (6 at 3.28 and 6 at 3.30 Å) [anticuboctahedron]", "In1": "8 In (2 at 3.26, 4 at 3.29 and 2 at 3.30 Å), 2 Ca at 3.28 Å and 2 Mg at 3.30 Å [anticuboctahedron]", "In2": "8 In (2 at 3.17, 4 at 3.29 and 2 at 3.39 Å), 2 Mg at 3.28 Å and 2 Ca at 3.34 Å [anticuboctahedron]"}, "lowest_mixture_of_other_formulas": [{"formula": "Mg2In5", "space_group": "P4/mbm", "share_of_atoms": 0.438, "formation_energy_eV_per_atom": -0.096, "structure_is_by_analogy": true}, {"formula": "CaIn2", "space_group": "P6_3/mmc", "share_of_atoms": 0.375, "formation_energy_eV_per_atom": -0.594, "structure_is_from": "the Materials Project"}, {"formula": "In", "share_of_atoms": 0.188}], "energy_above_that_mixture_meV_per_atom": 62}, "notes_on_the_results": {"notes": ["Another structure of this formula, one from Alexandria in space group P4/mmm, lies 28 meV per atom below the crystal. That structure has a formation energy of −0.231 eV per atom and 25.0 Å³ per atom, and is listed with 8 atoms in its primitive cell. On its own mesh of k-points, that structure's gap is zero in r²SCAN.", "No moments survive from a start with parallel spins."]}, "run_times": {"relaxation_and_ground_state": ["The learned potential PET-MAD, first guess at the structure, which DFT may not use (8 atoms): 11 s on 4 vCPUs (Intel Xeon).", "r²SCAN single point, 4 runs (8 atoms): from 9 s (189 k-points, light settings) to 24 s (640 k-points) on 4 vCPUs (Intel Xeon), summing to 68 s.", "r²SCAN relaxation (8 atoms, 252 k-points, 6 steps): 25 s on 4 vCPUs (Intel Xeon).", "r²SCAN relaxation (8 atoms, 640 k-points, 7 steps): 17 s on 16 vCPUs (Intel Xeon).", "r²SCAN single point with band energies (8 atoms, 288 k-points, bands at 106 k-points): 41 s on 4 vCPUs (Intel Xeon).", "Together these used 14 vCPU-minutes."]}}